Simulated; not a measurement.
{"formula": "Sc6Fe2Ag", "space_group": "Immm", "property": "magnetocrystalline anisotropy and orbital moments", "method": {"name": "r²SCAN with spin–orbit coupling, in the projected form, by second variation, summed by tetrahedra", "program": "dft", "known_error": "On 20 ferromagnetic metals in our tests, given their measured structures and orders, it had the measured easy direction for 16 and the anisotropy constant within a factor of two for 10, but another order can reverse its sign. r²SCAN has no unique form for spins that can tilt. On 60 random magnets with small cells, in the DFT code but with smearing, older PAW data and coarser k-meshes, the spin–orbit part in its multicollinear form, which we trust less, differed from the projected form's by a median of 21%, and had the other sign for 6. In the projected form, second variation came within 10% of self-consistent runs for 56 of the 58 of those that had both."}, "notes": ["The anisotropy is for 0 K, and includes the dipolar energy. We haven't tested the orbital moments against measurements.", "An element's sites are numbered as they come in the structure.", "The remaining notes are on the crystal's structure and ground state.", "r²SCAN puts the magnetic metals Cr, Fe and Co too low in energy beside many of their compounds, so one that has been made can seem unstable, most of all where that element is among its competing phases.", "r²SCAN can give a metal moments that are too large, or that the real one lacks, and can choose the wrong order."], "values": {"anisotropy_constant_MJ_per_m3": 0.0058, "anisotropy_energy_meV_per_magnetic_atom": 0.0033, "easy_axis": "a", "hard_axis": "b", "direction_is_clear_of_the_k_point_error": false, "orbital_moments_μB": {"spins along a": {"Sc1": -0.01, "Sc2": 0.0, "Sc3": -0.005, "Fe1": 0.05, "Fe2": 0.043, "Ag1": -0.003, "Ag2": -0.002}, "spins along c": {"Sc1": -0.002, "Sc2": -0.002, "Sc3": -0.007, "Fe1": 0.049, "Fe2": 0.041, "Ag1": -0.001, "Ag2": -0.001}}}, "structure": {"cell": {"a": 8.979, "b": 8.809, "c": 9.292}, "sites": [["Sc", "8l", 0, 0.2952, 0.2415], ["Sc", "8m", 0.2049, 0, 0.1823], ["Sc", "8n", 0.28, 0.3157, 0], ["Fe", "4g", 0, 0.1296, 0], ["Fe", "4i", 0, 0, 0.3825], ["Ag", "2b", 0, 0.5, 0.5], ["Ag", "2d", 0.5, 0, 0.5]], "relaxed_in": "r²SCAN", "starting_structure": "a calculated one from the Alexandria database"}, "ground_state": {"method": "r²SCAN", "program": "dft", "energy_above_hull_meV_per_atom": 67, "magnetic_order": "ferrimagnetic"}, "notes_on_the_results": {"notes": ["Spin–orbit coupling is added to the collinear state by second variation. In r²SCAN the spin moments within atomic spheres are Sc1 −0.23, Sc2 −0.30, Sc3 −0.35, Fe1 2.27, Fe2 2.06, Ag1 −0.06, Ag2 −0.04 μB. The magnetic atoms are taken to be those of Fe1 and Fe2.", "The easiest direction comes out as a. Spins along c cost 0.0033 meV per magnetic atom more, and along b, the hardest, 0.0116. The barrier between the first two is K = 0.0058 MJ/m³, to within about 0.0188 from the k-points and how they are summed. K is too near its error, so which direction is easier isn't settled.", "In meV per magnetic atom, the energy along c less that along a is made of +0.0143 from spin–orbit coupling in second variation with smearing, +0.0215 from removing the smearing and −0.0324 from the dipolar fields between the atoms (without a sample's shape). Half the change in each element's spin–orbit energy is Sc +0.0024, Fe +0.0165, Ag −0.0035. That splits what two elements cause together equally between them, and would add up to the first part if second order were exact. The shares leave out what removing the smearing adds, so they are at best a rough guide to which element causes the anisotropy.", "Orbital moments are means over a site's atoms, projected on orthogonalised (Löwdin) atomic orbitals, in second variation, and positive where parallel to the atom's spin.", "The dipolar part is summed over the spin density of the run without spin–orbit coupling. It leaves out each atom's field on itself, taking an atom to be all the points that lie nearest to it. With touching spheres as the atoms, it would be −0.0395 meV per magnetic atom, in place of −0.0324.", "In its projected form, r²SCAN sees the spin density only along the direction that is being tested, so a tilt of the spins away from that direction has no exchange field.", "The finest k-mesh has 864 points. The directions' energies are summed on it by tetrahedra, which have no smearing but converge more slowly with the k-mesh. The density, the spin and orbital moments and the elements' shares have a Gaussian smearing of 0.1 eV. The PAW data and the cutoff, of 561 eV, are the defaults of the DFT code."]}, "run_times": {"this_property": ["r²SCAN single point (18 atoms, 108 k-points, spin-polarised): 55 s on 8 vCPUs (Intel Xeon).", "NumPy and SciPy, dipolar sum over the spin density: 11 s on 8 vCPUs (Intel Xeon).", "r²SCAN single point with force-theorem magnetic anisotropy, continued from the converged state (18 atoms, 108 k-points, 864-point k-mesh for the non-self-consistent bands, spin-polarised): 6.8 min on 8 vCPUs (Intel Xeon).", "Together these used 63 vCPU-minutes."]}}